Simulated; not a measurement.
{"formula": "KBaMnO4", "space_group": "Pnma", "property": "refractive index and optical absorption", "method": {"name": "r²SCAN+U by independent particles, moved to HSE06's gap, without excitons, local fields, phonons or spin–orbit coupling", "program": "dft", "known_error": "We have no test on magnets, and in our tests on 54 other crystals with direct gaps over 1.2 eV, it missed the refractive index measured below the gap by 3% on average."}, "notes": ["In a magnet one shift for all transitions is crude, and those within an ion's own shell, which colour many such crystals, are missing.", "The onsets share the error of HSE06's gap. In our tests on 44 magnetic insulators of 3d metals, HSE06 missed the measured gap, mostly an edge of absorption, by 0.7 eV on average, and was usually too wide.", "The remaining notes are on the crystal's structure and ground state.", "In our tests on oxides, the gap in r²SCAN with a U missed measured ones by 0.5 eV on average, and was about as often too wide as too narrow.", "r²SCAN+U can choose the wrong magnetic order, or give one to a crystal that really has none."], "caution": "The crystal's structure or ground state is in some doubt; see the notes after the results.", "values": {"refractive_index_at_long_wavelengths": 1.89, "electronic_permittivity": 3.59, "refractive_index_at_589_nm": 1.95, "refractive_index_at_589_nm_by_polarisation": {"along a": 1.95, "along b": 1.96, "along c": 1.94}, "birefringence_at_long_wavelengths": 0.011, "birefringence_at_589_nm": 0.014, "abbe_number": 21, "onset_of_direct_absorption_at_1_per_μm_eV": 3.59, "onset_above_band_gap_eV": 0.09, "onset_of_direct_absorption_at_10_per_μm_eV": 3.81, "direct_absorption_at_589_nm_per_μm": 0, "efficiency_of_an_ideal_solar_cell_0.5_μm_thick_by_direct_absorption_percent": 0.9}, "structure": {"cell": {"a": 7.779, "b": 5.802, "c": 10.285}, "sites": [["K", "4c", 0.1584, 0.25, 0.0807], ["Ba", "4c", 0.4906, 0.25, 0.8072], ["Mn", "4c", 0.2327, 0.25, 0.4184], ["O", "4c", 0.0156, 0.25, 0.4189], ["O", "4c", 0.3047, 0.25, 0.5743], ["O", "8d", 0.197, 0.51, 0.8428]], "relaxed_in": "r²SCAN+U (U = 1.7 eV on Mn)", "starting_structure": "a calculated one from the Materials Project"}, "ground_state": {"method": "r²SCAN+U", "program": "dft", "energy_above_hull_meV_per_atom": 0, "magnetic_order": "ferromagnetic", "kind_of_order_is_decided_in_this_method": false}, "notes_on_the_results": {"notes": ["Every transition is moved up by 1.40 eV, which makes the least direct gap 3.59 eV, as in HSE06. The band gap in HSE06 is 3.50 eV, and without phonons nothing is absorbed between the two.", "The transition across r²SCAN+U's least direct gap, at Γ, is forbidden or nearly so: its Kane energy 2|p|²/m is under 0.01 eV. The first transition at that point whose mean Kane energy is 1 eV or more lies 1.94 eV higher.", "The polarisations' onsets lie close together: their spread, from where one reaches 1 per μm to where all do, is 0.03 eV.", "Up to 11 eV, the mean ε₂, smoothed, has 6 peaks, of which the lowest in energy and the most prominent are 2.0 at 4.0 eV, 3.7 at 6.5 eV, 5.8 at 7.6 eV and 5.1 at 8.6 eV.", "The remaining notes are on the crystal's structure and ground state.", "The magnetic order is undecided, since the lowest states are too close to rank with confidence.", "The gap depends on the order: in r²SCAN+U and on the same k-points, another state, with opposed spins and no net moment, has a gap that is 0.11 eV wider."]}, "run_times": {"this_property": ["HSE06 single point with band energies (28 atoms, 18 k-points, bands at 9 k-points, spin-polarised): 1.8 min on 16 vCPUs (AMD EPYC).", "r²SCAN+U single point with independent-particle optics, 2 runs (28 atoms, 96 k-points, spin-polarised): 62 s (1 k-point for the optics, 82 empty bands) and 29 min (134 empty bands) on 16 vCPUs (AMD EPYC).", "Together these used 8.4 vCPU-hours."]}}